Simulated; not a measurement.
{"formula": "Sc5Mg2RhPt2", "space_group": "P4/mbm", "property": "orbital make-up of the electronic states", "method": {"name": "r²SCAN, with Löwdin's projections of the states", "program": "our DFT code", "known_error": "In our tests on 61 crystals, our DFT code and VASP agreed within 0.05 eV on a centre and 1 point on a share nine times in ten, but another choice of orbitals often changes a share by 10 to 60% of itself, and typically moves a centre by 0.1 eV, or by 0.3 for an early metal's d and 0.7 for a metal's p."}, "notes": ["Our DFT code projects the states on free atoms' orbitals, made orthogonal by Löwdin's method, and our own script averages over energy, so counts and shares are approximate.", "A shell's centre is the mean energy of the middle 80% of its filled states, over all its element's atoms, and its marks are the means around their 10% and 90% points. Its count includes its share of the bonds, so a formally empty shell has one too.", "Energies are from the Fermi level, and states are counted down to −12 eV, or −17 for Sc 3d. A shell may have gaps between its marks, so its centre is a mean and needn't be a level. Weight in a distant band can pull a mark far out, and the centre too.", "Densities of states are of both spins, and are converged to about 5%, except beside narrow peaks and in dips. Those at the Fermi level are averaged over about 0.1 eV, so beside a steep edge they take in its tail.", "The rest of the states lies in shells that aren't named, such as most elements' outer s, or in no orbital, as between the atoms. Most metals' empty p shells aren't projected on, so their neighbours' counts and shares take in part of that weight.", "The d shell of Sc is wide enough to take in part of the neighbours' states, so its weight in the filled states and at the Fermi level can be too high.", "These states are calculated without spin–orbit coupling, which would split Pt 5d."], "values": {"filled_shells": {"Sc 3d": {"electrons_per_atom": 1.9, "centre_eV": -1.99, "lower_mark_eV": -4.3, "upper_mark_eV": -0.2}, "Rh 4d": {"electrons_per_atom": 8.5, "centre_eV": -2.71, "lower_mark_eV": -3.5, "upper_mark_eV": -1.9}, "Pt 5d": {"electrons_per_atom": 9.0, "centre_eV": -3.94, "lower_mark_eV": -4.6, "upper_mark_eV": -2.8}}, "states_at_the_fermi_level_per_eV_per_atom": 0.69, "mean_states_per_eV_per_atom_in_ranges_from_the_fermi_level": {"−1.5 to 0 eV": 0.53, "−0.3 to 0 eV": 0.74, "0 to 0.3 eV": 0.64, "0 to 1.5 eV": 0.78}, "shares_at_the_fermi_level_percent": {"Sc 3d": 60, "Rh 4d": 8, "Pt 5d": 3, "the rest": 29}, "states_at_the_fermi_level_per_eV_per_atom_of_its_element": {"Sc 3d": 0.83, "Rh 4d": 0.56, "Pt 5d": 0.091}}, "structure": {"cell": {"a": 11.14, "c": 3.332}, "sites": [["Sc", "2c", 0, 0.5, 0.5], ["Sc", "8j", 0.0648, 0.1912, 0.5], ["Mg", "4g", 0.1763, 0.6763, 0], ["Rh", "2a", 0, 0, 0], ["Pt", "4g", 0.3652, 0.8652, 0]], "relaxed_in": "r²SCAN", "starting_structure": "a calculated one from the Alexandria database"}, "ground_state": {"method": "r²SCAN", "program": "our DFT code", "energy_above_hull_meV_per_atom": 62, "magnetic_order": "none"}, "notes_on_the_results": {"notes": ["Within 1.5 eV of the Fermi level the density of states, per eV and atom and averaged over about 0.1 eV, is highest (1.19) at +1.25 eV. Within 1.5 eV of the Fermi level it is lowest (0.31) at −1.30 eV."]}, "run_times": {"this_property": ["Our DFT code, r²SCAN single point with density of states (20 atoms, 176 k-points, 720-point k-mesh for the density of states): 73 s on 16 vCPUs (Intel Xeon)."]}}